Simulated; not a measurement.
{"formula": "LiHgNpO5", "space_group": "C2/c", "property": "relaxed structure and formation energy", "method": {"name": "r²SCAN", "program": "dft", "known_error": "On compounds of Pa to Cm in our tests, with or without rVV10, it missed over 50 measured formation enthalpies by 0.07 to 0.08 eV per atom and 147 volumes by 2.2% on average."}, "notes": ["A learned potential took the relaxation's first steps, and DFT finished it. No distortion of lower symmetry was looked for, except any that an order of spins or orbitals brings, so the crystal may be unstable against one.", "The values with spin–orbit coupling rest on a further run, with no atom moved. All the others leave it out. With Pa to Cm we haven't tested the coupling's effect on the formation energy against measurement, and it can differ much between functionals and between programs.", "The hull is built from a list of measured and predicted phases of these elements, in the same method. Most of those were relaxed by a learned potential and then loosely by DFT, which in a few left the potential's cell as it was.", "In our tests the cohesive energies of Th to Cm missed by up to 1 eV per atom.", "A label such as O1 counts that element's sites, in the structure's order.", "The formation energy is relative to bcc Li, solid Hg, α-Np and O₂ molecules.", "Our list of phases has no other structure of this formula, so none was compared.", "Neptunium has no stable isotope, so this crystal is radioactive.", "Where empty 5f levels set the gap, that in r²SCAN can be far narrower than a hybrid functional's, and we haven't tested it against measurement.", "With spin–orbit coupling a gap in r²SCAN is usually too narrow, so it needn't be nearer the real one than the gap without."], "values": {"formation_energy_eV_per_atom": -2.03, "energy_above_hull_meV_per_atom": 34, "cohesive_energy_eV_per_atom": 4.61, "band_gap_eV": 1.2, "gap_is_direct": false, "least_direct_gap_eV": 1.22, "density_g_per_cm3": 7.34, "volume_Å3_per_atom": 14.84, "magnetic_order": "none", "formation_energy_with_spin_orbit_eV_per_atom": -2.074, "band_gap_with_spin_orbit_eV": 0.83, "least_direct_gap_with_spin_orbit_eV": 0.83, "dimensions_of_bonding": 3, "is_polar": false, "nearest_neighbours_Å": {"Np–O": 1.82, "Li–O": 1.97, "Hg–O": 2.0}, "neighbours": {"Li": "4 O (2 at 1.97 and 2 at 2.03 Å) [LiO₄ tetrahedron, angles 98 to 112°]", "Hg": "3 O (2 at 2.00 and 1 at 2.59 Å, the nearest two 178° apart) [HgO₃, flat, with angles of 91 and 178°]", "Np": "6 O (2 at 1.82, 2 at 2.11 and 2 at 2.14 Å, the nearest two 180° apart) [NpO₆ octahedron, uneven bonds, angles 85 to 95°]", "O1": "2 Np at 2.11 Å (142° apart) and 1 Hg at 2.59 Å", "O2": "1 Np at 1.82 Å and 1 Li at 2.03 Å", "O3": "1 Li at 1.97 Å, 1 Hg at 2.00 Å and 1 Np at 2.14 Å"}, "shortest_distances_of_other_pairs_Å": {"Li–Hg": 3.4, "Hg–Np": 3.48, "Li–Np": 3.57, "Li–Li": 3.94, "Np–Np": 4.0}, "lowest_mixture_of_other_formulas": [{"formula": "Li2NpO4", "space_group": "Pnma", "share_of_atoms": 0.438, "formation_energy_eV_per_atom": -2.779, "structure_is_by_analogy": true}, {"formula": "HgNpO4", "space_group": "Cmmm", "share_of_atoms": 0.375, "formation_energy_eV_per_atom": -2.122, "structure_is_from": "our own calculations"}, {"formula": "HgO", "space_group": "Pnma", "share_of_atoms": 0.125, "formation_energy_eV_per_atom": -0.403, "structure_is_from": "the Materials Project"}, {"formula": "O2", "space_group": "C2/m", "share_of_atoms": 0.062, "formation_energy_eV_per_atom": -0.028, "structure_is_from": "the Materials Project"}], "energy_above_that_mixture_meV_per_atom": 34}, "structure": {"cell": {"a": 6.449, "b": 10.279, "c": 7.726, "beta": 112}, "sites": [["Li", "4e", 0, 0.0372, 0.25], ["Hg", "4e", 0, 0.4315, 0.25], ["Np", "4c", 0.25, 0.25, 0], ["O", "4e", 0, 0.6835, 0.25], ["O", "8f", 0.0416, 0.1669, 0.0672], ["O", "8f", 0.2312, 0.4285, 0.1346]], "relaxed_in": "r²SCAN", "before_relaxation": {"source": "a calculated one from the Alexandria database", "space_group": "C2/c", "cell": {"a": 6.616, "b": 10.429, "c": 7.786, "beta": 112.15}, "sites": [["Li", "4e", 0, 0.036, 0.25], ["Hg", "4e", 0, 0.4314, 0.25], ["Np", "4c", 0.25, 0.25, 0], ["O", "4e", 0, 0.6874, 0.25], ["O", "8f", 0.0467, 0.1651, 0.07], ["O", "8f", 0.2296, 0.4267, 0.1336]]}}, "notes_on_the_results": {"notes": ["Through its 4 O, Li shares corners with 2 Hg and 4 Np. Through its 3 O, Hg shares corners with 2 Li and 4 Np. Through its 6 O, Np shares corners with 4 Li, 4 Hg and 2 Np (Np–O–Np 142°).", "No moments survive from a start with parallel spins.", "The band gap is indirect, from the zone-boundary point k = (0, 1, 0) to the zone-boundary point k = (0.5, 0.5, −0.5). The least direct gap lies at a point near k = (0.15, 1, −0.19). Here k is in the reciprocal axes of the conventional cell."]}, "run_times": {"relaxation_and_ground_state": ["The learned potential PET-OMat, first guess at the structure, which DFT may not use (16 atoms): 11 s on 4 vCPUs (AMD EPYC).", "r²SCAN single point, 2 runs (16 atoms): 10 s (24 k-points) and 68 s (45 k-points, spin-polarised) on 4 vCPUs (Intel Xeon).", "r²SCAN single point, 2 runs (16 atoms): 7 s (180 k-points) and 51 s (45 k-points, spin-polarised) on 16 vCPUs.", "r²SCAN relaxation (16 atoms, 45 k-points, 8 steps): 28 s on 16 vCPUs (Intel Xeon).", "r²SCAN single point with band energies (16 atoms, 45 k-points, bands at 99 k-points): 7 s on 16 vCPUs (AMD EPYC).", "r²SCAN single point with band energies (16 atoms, 45 k-points, bands at 39 k-points): 12 s on 4 vCPUs (AMD EPYC).", "r²SCAN+SOC single point with band energies, 2 runs (16 atoms, 24 k-points): 20 s (bands at 14 k-points) and 7.9 min (with a search for the band edges over many further k-points) on 16 vCPUs.", "Together these used 2.7 vCPU-hours."]}}